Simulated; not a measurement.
{"material": "amorphous SiO₂/largely crystalline HfO₂ with an oxide layer of 50% Ho and 50% Tl", "family": "dipole layers between amorphous silica and largely crystalline hafnia", "design": {"dopant": "Ho", "codopant": "Tl", "share": 50}, "added_cations_1e14_per_cm2": {"Ho": 3.63, "Tl": 3.63}, "method": "Learned potentials made this structure. NEP89 quenched the two films, and PET-MAD relaxed them, and then, with every mass set to 25 u, melted the middle of the stack at 5000 K, held it at 3200 K for 4.5 ps, cooled it to 1400 K in 9 ps and then to 100 K, and relaxed it. r²SCAN in our DFT code at 500 eV (PAW, Γ point, dipole correction) then relaxed it for up to 12 steps, towards 0.12 eV/Å. Atoms tagged 0 stayed where the potentials put them, and those tagged 2 moved as one body. The undoped stacks' and crystalline oxides' values were calculated beforehand in our DFT code, with the same PAW files. A threshold shift is the vacuum step of a blank, which is the same stack with a layer of HfO₂, less this stack's. The learned potential is poor for open 4f shells, so it melted Y in place of Ho, and only the DFT relaxation tells the two apart. There Ho is trivalent, with its 4f electrons held in the core, so their levels are left out of the gap.", "check_against_measurements": "This method missed its check: for six elements, differences between mean shifts were 0.32 V off, where 0.25 was allowed and predicting no change gives 0.44. That supports a large change's direction, and not its size. The other quantities are unchecked. No measured shift was compared for Ho. No measured shift was compared for Tl.", "limits": "There is no silicon channel, gate metal or fixed charge, and the layer was put at the interface by hand. The potentials have no explicit long-range electrostatics. PET-MAD's energies favour large dipoles more than r²SCAN's do, so it probably exaggerates differences between layers. The slab's free faces can set its gap. The melt's height is fixed by an assumed volume for each oxide, which the added thickness mostly repeats.", "note": "This is one small glass. Its step scatters from glass to glass by 0.6 to 1.2 V, depending on the layer, so only the mean of many is a prediction. A state's shares are as our DFT code divides it among the atoms, and another division would give other shares.", "caution": "Some of these results are doubtful; see the notes after them.", "zero_of_the_shifts": "The blank only adds HfO₂ to HfO₂, which should shift nothing, yet its vacuum step lies 0.26 ± 0.05 V from that of the stack with no layer, for an unknown cause. So the zero of these shifts is unsure by about that much, and those from the blank were mostly more negative than the measured ones.", "threshold_shift_of_all_cells_V": {"mean": -0.807, "standard_error": 0.076, "cells": 126, "mean_from_the_stack_with_no_layer": -0.536}, "r2SCAN": {"vacuum_step_hafnia_less_silica_eV": -1.61, "slab_gap_eV": 3.409, "highest_filled_state_shares": {"O": 0.56, "Si": 0.01, "Hf": 0.02, "Ho": 0.02, "Tl": 0.39}, "lowest_empty_state_shares": {"O": 0.34, "Si": 0.01, "Hf": 0.11, "Ho": 0.06, "Tl": 0.49}, "threshold_shift_V": 0.843, "largest_force_left_eV_per_angstrom": 0.067, "dopants": {"Ho": {"effective_coordination_number": 5.1, "oxygen_bond_angstrom": 2.251, "share_of_its_oxygens_on_Si": 0.33, "share_of_its_oxygens_on_Hf": 0.6}, "Tl": {"effective_coordination_number": 3.12, "oxygen_bond_angstrom": 2.54, "share_of_its_oxygens_on_Si": 0.46, "share_of_its_oxygens_on_Hf": 0.54}}, "Si_O_Si_bridges": 45, "oxygens_on_one_Si": 6, "O_O_bonds": 0}, "structure_from_the_learned_potentials": {"cell_angstrom": [10.5, 10.5, 29.0], "elements": "O Si Si O O Si Si O O Si O O O O O O Si Si O O O O O Si O O O O O Si O O Si Si Si O O O O O Si O Si O O Si O Si O O O O O O Si Si Si O Si O Si O O O O O Si Si Si O O O O O Hf O O O O O Hf O Hf O Hf O O O O Hf O O O O O Hf O Hf Hf O Hf O O Hf Hf O O O O Hf O O Hf O O Hf Hf O Hf Hf O Hf Hf O O O Hf O O O O Hf O Hf O O Hf Hf O O O O O O O Ho O O Tl O Tl Ho O O Tl O Ho Ho O Tl", "tags": "1000100101101101111100110000111110100111001011001001100111001011001001112222122121212212112222211222212112121122122112121111112121122112221111111111111111111111", "positions_angstrom": [[9.06, 3.026, 10.413], [0.858, 0.258, 6.531], [0.683, 7.931, 6.184], [0.767, 7.976, 7.814], [6.058, 1.95, 16.009], [5.648, 7.048, 6.438], [1.409, 3.101, 6.596], [5.37, 5.344, 12.637], [6.904, 7.275, 5.386], [6.762, 1.178, 11.861], [2.287, 0.19, 12.081], [8.52, 2.298, 8.059], [5.557, 1.546, 12.857], [6.84, 10.051, 11.904], [2.857, 6.079, 7.903], [4.462, 9.884, 10.867], [1.85, 6.496, 11.872], [8.684, 2.755, 13.504], [10.122, 5.289, 10.876], [2.277, 9.141, 9.822], [10.346, 3.455, 6.338], [1.143, 9.414, 5.65], [1.179, 3.056, 10.787], [10.095, 8.694, 11.575], [4.306, 6.373, 5.782], [8.108, 4.556, 6.837], [7.948, 8.412, 7.47], [8.141, 2.042, 5.586], [9.738, 9.64, 12.788], [7.797, 2.701, 9.471], [7.722, 5.42, 11.763], [1.976, 6.099, 10.295], [4.793, 6.513, 11.649], [8.178, 8.204, 5.85], [5.895, 9.182, 10.942], [1.36, 10.481, 8.054], [1.685, 6.778, 5.656], [2.99, 1.342, 9.87], [6.516, 9.239, 9.469], [3.382, 7.055, 12.243], [8.206, 0.493, 6.139], [6.148, 6.028, 7.586], [6.929, 5.325, 13.168], [6.993, 0.261, 7.234], [1.556, 5.301, 12.867], [2.936, 10.385, 10.652], [1.627, 2.932, 8.184], [8.802, 3.104, 6.662], [10.264, 9.338, 10.041], [5.395, 8.51, 7.167], [6.852, 3.969, 9.088], [7.467, 3.862, 13.796], [4.577, 6.134, 10.082], [9.749, 0.4, 6.654], [2.838, 5.842, 6.309], [2.296, 2.768, 9.622], [8.74, 6.133, 10.731], [8.901, 7.626, 11.253], [6.639, 9.308, 7.903], [1.596, 1.596, 5.963], [10.267, 3.72, 11.228], [2.412, 4.269, 6.024], [5.852, 7.729, 11.628], [6.835, 1.685, 10.3], [9.667, 7.594, 5.66], [8.064, 9.692, 5.145], [3.207, 5.569, 9.412], [0.899, 9.18, 8.905], [7.376, 5.182, 8.155], [8.292, 6.064, 9.169], [9.986, 3.426, 12.814], [3.39, 3.961, 9.629], [4.595, 6.66, 22.044], [4.265, 8.409, 23.855], [3.116, 10.159, 23.429], [7.074, 4.91, 23.809], [3.208, 6.178, 17.969], [9.518, 8.412, 23.852], [7.116, 10.163, 21.849], [0.599, 3.307, 18.25], [0.453, 1.41, 22.322], [8.445, 7.372, 18.477], [5.709, 4.909, 22.33], [8.388, 4.947, 19.755], [3.119, 3.159, 23.426], [1.822, 4.915, 23.805], [3.362, 8.196, 19.854], [7.122, 6.654, 21.847], [1.561, 9.204, 17.922], [7.182, 10.338, 19.683], [4.592, 3.16, 22.036], [4.591, 10.162, 22.044], [9.844, 6.663, 22.039], [1.82, 1.41, 23.795], [9.517, 4.915, 23.855], [2.293, 9.794, 19.806], [0.69, 8.401, 20.168], [8.372, 6.66, 23.432], [5.708, 1.412, 22.334], [9.515, 1.405, 23.85], [8.371, 3.161, 23.437], [3.859, 0.734, 16.051], [1.867, 3.164, 21.843], [1.978, 3.283, 19.713], [2.061, 6.583, 19.655], [7.123, 3.16, 21.851], [0.909, 1.392, 20.079], [9.843, 3.164, 22.047], [5.879, 1.508, 20.135], [7.256, 3.155, 19.739], [9.837, 10.16, 22.034], [7.076, 8.409, 23.801], [9.808, 4.919, 18.338], [1.867, 10.157, 21.842], [1.872, 6.659, 21.842], [4.557, 4.857, 18.62], [7.068, 6.628, 19.675], [4.262, 1.414, 23.855], [4.898, 1.542, 17.709], [3.119, 6.659, 23.43], [8.616, 2.968, 18.059], [1.991, 0.155, 16.613], [10.15, 8.408, 18.155], [0.699, 4.899, 20.196], [5.887, 4.898, 20.224], [6.139, 0.006, 18.026], [0.458, 4.914, 22.328], [3.219, 4.907, 20.15], [1.824, 8.412, 23.799], [3.49, 3.117, 18.311], [9.053, 10.058, 18.733], [8.371, 10.159, 23.431], [7.073, 1.414, 23.81], [9.917, 1.505, 18.636], [6.351, 8.473, 20.162], [4.264, 4.905, 23.85], [0.457, 8.413, 22.324], [5.705, 8.411, 22.33], [6.034, 3.395, 18.075], [3.234, 0.542, 18.588], [1.354, 9.878, 14.989], [8.433, 1.526, 20.09], [8.947, 2.121, 14.957], [5.998, 6.312, 17.974], [9.691, 8.369, 16.235], [5.774, 0.303, 14.741], [0.174, 0.908, 16.882], [8.794, 5.296, 16.656], [2.944, 2.478, 13.057], [8.164, 1.588, 12.552], [4.39, 8.176, 17.329], [7.716, 7.397, 16.164], [0.908, 7.806, 12.024], [7.392, 9.462, 15.224], [3.208, 9.274, 13.651], [0.539, 6.535, 18.227], [9.561, 10.174, 14.845], [7.554, 3.472, 16.192], [7.124, 6.313, 14.397], [0.981, 5.507, 15.086]]}, "structure_after_r2SCAN": {"cell_angstrom": [10.5, 10.5, 29.0], "elements": "O Si Si O O Si Si O O Si O O O O O O Si Si O O O O O Si O O O O O Si O O Si Si Si O O O O O Si O Si O O Si O Si O O O O O O Si Si Si O Si O Si O O O O O Si Si Si O O O O O Hf O O O O O Hf O Hf O Hf O O O O Hf O O O O O Hf O Hf Hf O Hf O O Hf Hf O O O O Hf O O Hf O O Hf Hf O Hf Hf O Hf Hf O O O Hf O O O O Hf O Hf O O Hf Hf O O O O O O O Ho O O Tl O Tl Ho O O Tl O Ho Ho O Tl", "tags": "1000100101101101111100110000111110100111001011001001100111001011001001112222122121212212112222211222212112121122122112121111112121122112221111111111111111111111", "positions_angstrom": [[9.073, 3.094, 10.41], [0.858, 0.258, 6.531], [0.683, 7.931, 6.184], [0.767, 7.976, 7.814], [6.032, 2.637, 15.866], [5.648, 7.048, 6.438], [1.409, 3.101, 6.596], [5.27, 5.462, 12.635], [6.904, 7.275, 5.386], [6.825, 1.181, 11.922], [2.29, 0.198, 12.056], [8.52, 2.298, 8.059], [5.596, 1.565, 12.883], [6.91, 10.075, 11.863], [2.857, 6.079, 7.903], [4.492, 9.981, 10.832], [1.798, 6.571, 11.85], [8.637, 2.93, 13.499], [10.074, 5.384, 10.892], [2.287, 9.15, 9.816], [10.346, 3.455, 6.338], [1.143, 9.414, 5.65], [1.174, 3.147, 10.778], [10.054, 8.768, 11.531], [4.306, 6.373, 5.782], [8.108, 4.556, 6.837], [7.948, 8.412, 7.47], [8.141, 2.042, 5.586], [9.711, 9.741, 12.717], [7.819, 2.722, 9.478], [7.624, 5.6, 11.724], [1.943, 6.132, 10.286], [4.716, 6.629, 11.635], [8.178, 8.204, 5.85], [5.905, 9.248, 10.935], [1.36, 10.481, 8.054], [1.685, 6.778, 5.656], [2.966, 1.381, 9.872], [6.528, 9.227, 9.466], [3.309, 7.174, 12.215], [8.206, 0.493, 6.139], [6.148, 6.028, 7.586], [6.832, 5.452, 13.117], [6.993, 0.261, 7.234], [1.517, 5.381, 12.854], [2.943, 10.411, 10.628], [1.627, 2.932, 8.184], [8.802, 3.104, 6.662], [10.255, 9.402, 10.008], [5.395, 8.51, 7.167], [6.852, 3.969, 9.088], [7.365, 3.963, 13.603], [4.54, 6.216, 10.078], [9.749, 0.4, 6.654], [2.838, 5.842, 6.309], [2.29, 2.812, 9.624], [8.699, 6.226, 10.7], [8.849, 7.728, 11.193], [6.639, 9.308, 7.903], [1.596, 1.596, 5.963], [10.266, 3.815, 11.214], [2.412, 4.269, 6.024], [5.798, 7.816, 11.656], [6.906, 1.73, 10.381], [9.667, 7.594, 5.66], [8.064, 9.692, 5.145], [3.186, 5.606, 9.417], [0.899, 9.18, 8.905], [7.376, 5.182, 8.155], [8.29, 6.087, 9.14], [9.957, 3.527, 12.792], [3.387, 4.003, 9.636], [4.595, 7.395, 21.822], [4.265, 9.144, 23.633], [3.117, 10.895, 23.207], [7.074, 5.645, 23.586], [3.268, 6.972, 17.766], [9.518, 9.148, 23.63], [7.117, 10.898, 21.627], [0.589, 4.008, 18.066], [0.453, 2.145, 22.1], [8.529, 7.965, 18.26], [5.71, 5.644, 22.108], [8.392, 5.648, 19.582], [3.12, 3.894, 23.204], [1.822, 5.65, 23.583], [3.375, 8.951, 19.7], [7.123, 7.389, 21.625], [1.627, 9.842, 17.701], [7.16, 11.054, 19.439], [4.593, 3.895, 21.814], [4.591, 10.898, 21.822], [9.844, 7.398, 21.817], [1.82, 2.145, 23.573], [9.517, 5.65, 23.633], [2.281, 10.52, 19.601], [0.682, 9.137, 19.948], [8.373, 7.395, 23.21], [5.708, 2.147, 22.112], [9.515, 2.141, 23.628], [8.371, 3.896, 23.215], [3.838, 1.416, 15.914], [1.867, 3.899, 21.62], [1.987, 3.999, 19.493], [2.091, 7.327, 19.44], [7.123, 3.896, 21.629], [0.882, 2.125, 19.897], [9.843, 3.899, 21.825], [5.844, 2.25, 19.872], [7.254, 3.884, 19.518], [9.837, 10.895, 21.812], [7.076, 9.145, 23.579], [9.832, 5.642, 18.175], [1.867, 10.892, 21.62], [1.872, 7.394, 21.62], [4.567, 5.603, 18.383], [7.097, 7.334, 19.457], [4.262, 2.15, 23.632], [4.877, 2.309, 17.562], [3.119, 7.394, 23.208], [8.595, 3.684, 17.878], [1.972, 0.824, 16.419], [10.167, 9.111, 17.929], [0.718, 5.619, 19.985], [5.881, 5.644, 19.995], [6.122, 0.724, 17.767], [0.458, 5.649, 22.106], [3.227, 5.637, 19.916], [1.824, 9.147, 23.577], [3.473, 3.896, 18.049], [9.013, 10.732, 18.536], [8.371, 10.894, 23.209], [7.074, 2.149, 23.588], [9.891, 2.221, 18.469], [6.377, 9.187, 19.912], [4.264, 5.641, 23.627], [0.457, 9.149, 22.102], [5.706, 9.146, 22.108], [6.04, 4.149, 17.85], [3.197, 1.34, 18.453], [1.286, 10.607, 14.794], [8.398, 2.228, 19.904], [8.893, 2.524, 15.02], [6.096, 7.005, 17.705], [9.712, 8.931, 16.035], [5.796, 0.778, 14.926], [0.202, 1.55, 16.808], [8.949, 5.907, 16.419], [2.938, 2.48, 13.017], [8.196, 1.58, 12.732], [4.478, 8.932, 17.161], [7.77, 7.815, 15.994], [0.84, 7.864, 11.986], [7.374, 9.834, 15.126], [3.108, 9.391, 13.72], [0.581, 7.244, 18.03], [9.507, 10.595, 14.625], [7.538, 4.163, 15.991], [7.043, 6.283, 14.478], [1.246, 5.447, 15.122]]}, "notes_on_the_results": {"known_limit": "Where our DFT code holds a lanthanide's 4f shell in the core, it uses pslibrary's PAW files with an added f projector. That projector was set by agreement with VASP, so a repeat in VASP isn't wholly independent. "}, "run_times": ["melt and quench of 2 cells with the learned potential PET-MAD, 64 runs (160 atoms): 2,707 to 10,926 s each on 4 vCPUs (AMD EPYC, Intel Xeon).", "r²SCAN relaxation in our DFT code, 126 runs (160 atoms): 123 to 1,698 s each on 16 vCPUs (AMD EPYC, Intel Xeon).", "HSE06 single point in our DFT code, 4 runs (160 atoms): 469 to 783 s each on 16 vCPUs (AMD EPYC, Intel Xeon)."]}